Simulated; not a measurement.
{"formula": "Te2Se", "space_group": "P-3m1", "property": "relaxed structure and formation energy", "method": {"name": "r²SCAN+rVV10", "program": "dft"}, "notes": ["The values with spin–orbit coupling rest on a further run, with no atom moved. All the others leave it out.", "The hull is built from a list of measured and predicted phases of these elements, in the same method. Most of those were relaxed by a learned potential and then loosely by DFT, which in a few left the potential's cell as it was.", "The states at the Fermi level are averaged over about 0.1 eV.", "The formation energy is relative to trigonal Te and trigonal Se."], "values": {"formation_energy_eV_per_atom": 0.064, "energy_above_hull_meV_per_atom": 83, "cohesive_energy_eV_per_atom": 2.51, "band_gap_eV": 0.0, "states_at_fermi_level_per_eV_per_atom": 0.29, "unenhanced_sommerfeld_coefficient_mJ_per_K2_per_mol_of_atoms": 0.68, "density_g_per_cm3": 6.53, "volume_Å3_per_atom": 28.32, "magnetic_order": "none", "formation_energy_with_spin_orbit_eV_per_atom": 0.064, "band_gap_with_spin_orbit_eV": 0.0, "states_at_fermi_level_with_spin_orbit_per_eV_per_atom": 0.33, "dimensions_of_bonding": 3, "is_polar": false, "nearest_neighbours_Å": {"Te–Te": 3.05, "Te–Se": 3.06}, "neighbours": {"Te": "3 Te at 3.05 Å and 3 Se at 3.06 Å", "Se": "6 Te at 3.06 Å"}, "lowest_mixture_of_other_formulas": [{"formula": "TeSe", "space_group": "P1", "share_of_atoms": 0.667, "formation_energy_eV_per_atom": -0.015, "structure_is_from": "the Materials Project"}, {"formula": "Te", "share_of_atoms": 0.333}], "energy_above_that_mixture_meV_per_atom": 73}, "structure": {"cell": {"a": 4.173, "c": 5.632}, "sites": [["Te", "2d", "1/3", "2/3", 0.3346], ["Se", "1a", 0, 0, 0]], "relaxed_in": "r²SCAN+rVV10", "before_relaxation": {"source": "a calculated one from the Alexandria database", "space_group": "P-3m1", "cell": {"a": 4.208, "c": 5.696}, "sites": [["Te", "2d", "1/3", "2/3", 0.335], ["Se", "1a", 0, 0, 0]]}}, "notes_on_the_results": {"notes": ["DFT reaches this structure both by itself and after a learned potential has taken the relaxation's first steps. No distortion of lower symmetry was looked for, except any that an order of spins or orbitals brings, so the crystal may be unstable against one.", "The crystal lies 83 meV per atom above another structure of this formula, one from our own calculations in space group C2, whose strongest bonds, judged by their lengths, form chains. That structure has a formation energy of −0.019 eV per atom and 31.6 Å³ per atom, and is listed with 3 atoms in its primitive cell. On its own mesh of k-points, that structure's gap is 0.8 eV in r²SCAN+rVV10 (a full calculation, which looks between those k-points, may find it up to 1 eV narrower, or closed).", "No moments survive from a start with parallel spins.", "It has no gap, as the valence and conduction bands overlap, by at least 0.55 eV.", "With spin–orbit coupling it has no gap, as the valence and conduction bands overlap by at least 0.44 eV. Without it there is none, as they overlap by at least 0.55 eV. The two overlaps come from different k-points, so a change in them needn't all be the coupling's."], "on_the_method": {"known_error": "On compounds with a large volume per atom in our tests, it missed measured formation enthalpies by 0.06 eV per atom and volumes by 1.7% on average. Its competing phases and elements may have used any of our builds. Put on one zero, their energies agreed within 0.13 meV per atom in nine of ten, but about one magnetic run in fifty ended in another state."}}, "run_times": {"relaxation_and_ground_state": ["The learned potential PET-MAD, first guess at the structure, which DFT may not use (3 atoms): 14 s on 4 vCPUs (AMD EPYC).", "r²SCAN+rVV10 single point, 4 runs (3 atoms): from 6 s (135 k-points, spin-polarised) to 10 s (525 k-points, spin-polarised, light settings) on 4 vCPUs (AMD EPYC), summing to 31 s.", "r²SCAN+rVV10 relaxation, 4 runs (3 atoms): from 7 s (240 k-points, 5 steps) to 25 s (486 k-points, 12 steps) on 4 vCPUs (AMD EPYC), summing to 53 s.", "r²SCAN+rVV10 relaxation (3 atoms, 2,916 k-points, 6 steps): 14 s on 16 vCPUs (AMD EPYC).", "r²SCAN+rVV10 single point with band energies, 3 runs (3 atoms, 700 k-points): from 8 s (bands at 15 k-points) to 11 s (bands at 304 k-points) on 4 vCPUs (AMD EPYC), summing to 28 s.", "r²SCAN+rVV10 single point with band energies (3 atoms, 700 k-points, bands at 886 k-points): 8 s on 16 vCPUs (AMD EPYC).", "r²SCAN+rVV10 single point with density of states (3 atoms, 1,920 k-points): 16 s on 4 vCPUs (AMD EPYC).", "r²SCAN+rVV10+SOC single point with density of states (3 atoms, 1,920 k-points): 17 s on 16 vCPUs (AMD EPYC).", "r²SCAN+rVV10+SOC single point with band energies (3 atoms, 1,920 k-points, bands at 11 k-points): 8 s on 16 vCPUs (AMD EPYC).", "Together these used 22 vCPU-minutes."]}}